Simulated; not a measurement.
{"formula": "CdCO3", "space_group": "R-3c", "property": "relaxed structure and ground state", "method": {"name": "PBE+D3", "program": "dft", "in_general": "The crystal is relaxed with density functional theory in a plane-wave PAW code, using PBE+D3, with spin. That is PBE, a GGA functional, with the D3(BJ) correction for dispersion forces. DFT starts from a learned potential's guess (PET-MAD or PET-OMat) where that lies near the starting structure, and from the starting structure too where the guess goes far. A few collinear magnetic orders are tried wherever a moment survives, and the relaxation keeps the starting symmetry unless such an order lowers it. All this is at 0 K, for perfectly ordered crystals, without zero-point energy, spin–orbit coupling or a Hubbard U."}, "structure": {"cell": {"a": 4.989, "c": 16.325}, "sites": [["Cd", "6b", 0, 0, 0], ["C", "6a", 0, 0, 0.25], ["O", "18e", 0.2593, 0, 0.25]], "relaxed_in": "PBE+D3", "starting_structure": "a measured one from the Crystallography Open Database", "before_relaxation": {"space_group": "R-3c", "cell": {"a": 4.92, "c": 16.298}, "sites": [["Cd", "6b", 0, 0, 0], ["C", "6a", 0, 0, 0.25], ["O", "18e", 0.2614, 0, 0.25]]}}, "values": {"volume_Å3_per_atom": 11.73, "density_g_per_cm3": 4.88, "formation_energy_eV_per_atom": -1.386, "band_gap_eV": 2.77, "least_direct_gap_eV": 3.72, "magnetic_order": "none"}, "measured": ["Measured at an unlisted temperature: a = 4.920 Å and c = 16.298 Å (American Mineralogist 46, 1283, 1961; COD 9000100). The relaxed volume is 3.0% larger. In the measured cell, the relaxed fractional coordinates put every atom within 0.01 Å of its measured place."], "notes_on_the_results": {"notes": ["Relaxed CdCO₃: space group R-3c, 10 atoms in the primitive cell, 11.73 Å³ per atom, 4.88 g/cm³", "Neighbours: Cd has 6 O at 2.32 Å [CdO₆ octahedron]. C has 3 O at 1.29 Å. O has 1 C at 1.29 Å and 2 Cd at 2.32 Å. The shortest Cd–Cd distance is 3.96 Å.", "Formation energy: −1.386 eV per atom, from hcp Cd (space group P6_3/mmc), graphite (space group P6_3/mmc) and O₂ molecules.", "Magnetism: no moments survive from a start with parallel spins.", "Band gap (PBE+D3): 2.77 eV, indirect, from the zone-boundary point k = (0, 0.5, 1) to Γ. The least direct gap is 3.72 eV, at a point near k = (0.04, 0.02, 0). Here k is in the reciprocal axes of the conventional cell."]}, "run_times": {"this_calculation": ["PBE+D3 single point, 2 runs (10 atoms): 2 s (432 k-points) and 6 s (108 k-points, spin-polarised) on 4 vCPUs (AMD EPYC).", "PBE+D3 relaxation (10 atoms, 108 k-points, 5 steps): 6 s on 4 vCPUs (AMD EPYC).", "PBE+D3 single point with band energies, 3 runs (10 atoms, 108 k-points): from 2 s (bands at 20 k-points) to 5 s (bands at 90 k-points) on 4 vCPUs (AMD EPYC), summing to 10 s.", "s-dftd3, D3 dispersion energies at several volumes (10 atoms): 1 s on 4 vCPUs (Intel Xeon).", "Together these used 1.7 vCPU-minutes."]}}